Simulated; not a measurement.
{"formula": "KAg3Se2", "space_group": "C2/m", "property": "electronic permittivity and Born charges", "method": {"name": "HSE06 perturbation theory, with the ions held, on the structure from r²SCAN", "program": "dft", "known_error": "In our tests of HSE06 on 19 crystals without moments, the electronic permittivity was typically 2% from the measured one, and at worst 35% too low."}, "notes": ["The structure's stability wasn't tested in HSE06.", "The remaining notes are on the crystal's structure and ground state.", "r²SCAN puts Cu's and Ag's filled d levels too high, so such a compound's gap is typically 0.6 to 1.1 eV too narrow, and can close."], "caution": "Some of these results are doubtful; see the notes after them.", "values": {"electronic_permittivity": null, "refractive_index": null, "principal_refractive_indices": null, "birefringence": null, "reflectance_below_the_gap": null, "electronic_polarisability_Å3_per_formula_unit": null, "electronic_permittivity_tensor": null, "born_charges_e": null}, "structure": {"cell": {"a": 16.548, "b": 4.363, "c": 8.874, "beta": 115.11}, "sites": [["K", "4i", 0.1347, 0, 0.0493], ["Ag", "4i", 0.0574, 0, 0.4048], ["Ag", "4i", 0.3123, 0, 0.563], ["Ag", "4i", 0.4074, 0, 0.3539], ["Se", "4i", 0.2037, 0, 0.7089], ["Se", "4i", 0.4843, 0, 0.79]], "relaxed_in": "r²SCAN", "starting_structure": "a measured one from the Crystallography Open Database"}, "ground_state": {"method": "r²SCAN", "program": "dft", "energy_above_hull_meV_per_atom": 0, "magnetic_order": "none"}, "notes_on_the_results": {"notes": ["The numbers that follow are only as calculated, and are too unsure to count as results. The response to a field didn't converge with the k-points of our usual mesh, and no finer one was run.", "Electronic permittivity ε∞, with the ions held: 6.98 along b, and from 6.00 to 6.89 in the plane of a and c, with a mean of 6.62. Well below the gap and above the vibrations, the mean gives a refractive index of 2.573, and the birefringence is 0.193.", "Born charges in e, as means over directions: K +1.45 (principal values +1.21, +1.23 and +1.91), Ag1 +0.95 (principal values +0.30, +1.04 and +1.50), Ag2 +1.02 (principal values +0.66, +0.96 and +1.44), Ag3 +1.04 (principal values +0.41, +1.29 and +1.43), Se1 −2.36 (principal values −2.85, −2.33 and −1.89), Se2 −2.10 (principal values −2.25, −2.17 and −1.89).", "Where the gap without exact exchange is narrow or closed, as it is here, HSE06's electronic permittivity can be far off.", "The remaining notes are on the crystal's structure and ground state.", "Learned potentials relaxed some other structures of this formula and put them higher, and DFT didn't calculate them, so one may still be lower."]}, "run_times": {"this_property": ["HSE06 single point (12 atoms, 36 k-points): 15 s on 16 vCPUs (AMD EPYC).", "HSE06 DFPT permittivity and Born charges with their ground state (12 atoms, 36 k-points): 27 min on 32 vCPUs (Intel Xeon).", "Together these used 14 vCPU-hours."]}}